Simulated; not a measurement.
{"material": "amorphous Ge₃₀In₆Se₆₄", "family": "selector and phase-change alloys", "design": {"base": "Se", "second": "Ge", "second_percent": 30, "third": "In", "third_percent": 6, "fourth": null, "fourth_percent": 0}, "nominal_atomic_percent": {"Ge": 30.0, "In": 6.0, "Se": 64.0}, "method": "One cell of this glass, which learned potentials quenched from the melt and DFT then relaxed. One cell's values scatter about the glass's. The melts were cooled under a load, which was chosen to bring six trial glasses near their measured densities. So fast a quench leaves more disorder than a real glass has, and the composition may really crystallise or unmix. VASP then calculated the cells in r²SCAN+rVV10 at one k-point, without spin. A cell counts as relaxed if no force is over 0.15 eV/Å. A learned potential proposes how the ions follow a strain or a field, and directions in which it slides are pinned. That can leave one cell's modulus a fifth too high. The moduli are Voigt's averages, an upper bound. Neighbours are counted within 0.4 Å of the sum of their covalent radii but not across four-membered rings, and their means are over the atoms. The mean bond length averages each kind of bond's median. The formation energy is from the elements' crystals and molecules, whose runs had their own cutoff and k-meshes, with no correction. The electrons' responses are plain r²SCAN's. The spectrum is of independent electrons on a finer mesh, with the empty bands raised by HSE06's shift. Tauc's line is fitted where α is 100,000 to 400,000 per cm. The index is at 1550 nm, from that spectrum alone. The index leaves out the defects' absorption, below the Tauc gap or under 0.25 eV in r²SCAN. A nearly gapless cell's index can be a fifth from the others'.", "check_against_measurements": {"summary": "Against measurements on chalcogenide films and glasses, this method's mean error, and its root-mean-square error in a change, were: density 3% low and 4% (32 cases, and 1 with no value); Young's modulus 14% low and 20% (32 cases); index 7% high and 11% (18 cases); dielectric constant κ 4% high and 24% (8 cases, and 2 with no value); Tauc gap 22% low and 29% (27 cases). Over amorphous materials of all sorts, they were 1% high and 2% for 50 bond lengths, and 1% high and 13% for 53 coordination numbers. Between like materials the Tauc gap did no better than predicting no change. There were too few cases to judge dielectric constant κ. No formation energy or thermal conductivity was compared.", "properties": {"density": {"bar": "met", "least_change_taken_as_resolved": "10%"}, "Young's modulus": {"bar": "missed, with an error in a change of 20%, against a bar of 13% and 44% for predicting no change", "least_change_taken_as_resolved": "22%"}, "refractive index": {"bar": "missed, with an error in a change of 11%, against a bar of 3.5% and 22% for predicting no change", "least_change_taken_as_resolved": "13%"}, "mean bond length": {"bar": "missed, with an error in a change of 2.7% among films, against a bar of 2% and 22% for predicting no change", "least_change_taken_as_resolved": "4%"}, "mean coordination number": {"bar": "missed, with an error in a change of 13% (15% among films), against a bar of 10% and 69% for predicting no change", "least_change_taken_as_resolved": "17%"}}, "failed": {"Tauc gap, between like materials": "an error in a change of 29%, against a bar of 9% and 24% for predicting no change"}}, "atoms_in_the_cell": {"Ge": 30, "In": 6, "Se": 64}, "density_g_per_cm3": 4.434, "youngs_modulus_gpa": 20.669, "mean_coordination": 2.66, "mean_bond_length_angstrom": 2.423, "formation_energy_ev_per_atom": -0.25, "static_dielectric_constant": 9.512, "refractive_index": 2.561, "tauc_gap_ev": 1.54, "bulk_modulus_gpa": 14.619, "shear_modulus_gpa": 8.174, "electronic_dielectric_constant": 6.4, "hse06_gap_between_levels_at_gamma_ev": 1.13, "failures": [], "structure_from_the_learned_potential": {"cubic_cell_side_angstrom": 14.317, "positions_angstrom": {"Ge": [[0.82, 3.2, 10.424], [7.419, 4.16, 9.05], [5.532, 4.505, 0.836], [13.64, 6.03, 3.938], [9.962, 10.504, 5.085], [12.64, 13.32, 13.218], [11.486, 3.687, 10.145], [5.732, 1.34, 2.759], [2.417, 14.073, 1.523], [9.144, 12.886, 14.049], [0.101, 2.562, 3.902], [8.379, 11.015, 7.584], [5.953, 6.786, 8.281], [13.456, 1.659, 1.145], [13.389, 10.486, 10.506], [3.047, 11.632, 6.743], [3.559, 8.709, 6.511], [7.485, 6.582, 2.025], [3.924, 0.526, 5.588], [7.697, 2.115, 5.045], [10.393, 1.703, 12.922], [2.957, 11.092, 0.65], [12.211, 7.287, 14.307], [6.648, 10.245, 0.322], [11.685, 11.455, 8.004], [10.528, 7.56, 3.379], [8.962, 2.683, 7.79], [1.975, 0.315, 8.512], [7.253, 11.578, 11.191], [0.696, 8.179, 0.654]], "In": [[0.452, 4.116, 6.898], [4.832, 13.673, 9.306], [12.486, 7.259, 10.469], [3.881, 7.578, 1.038], [6.973, 6.586, 11.968], [4.03, 4.33, 10.032]], "Se": [[9.201, 3.803, 5.703], [5.153, 12.713, 6.865], [5.466, 2.855, 4.604], [2.03, 2.817, 5.226], [7.894, 4.644, 0.701], [11.291, 9.663, 9.639], [2.449, 13.101, 10.206], [2.941, 10.266, 4.828], [2.632, 2.828, 11.781], [2.929, 6.515, 5.914], [3.684, 12.991, 13.909], [8.222, 6.427, 8.925], [4.871, 9.933, 1.889], [6.844, 10.255, 9.241], [5.914, 8.343, 6.494], [9.35, 11.31, 12.285], [0.527, 3.473, 1.769], [11.376, 2.636, 0.568], [9.708, 3.675, 11.717], [4.472, 7.05, 10.078], [1.458, 5.063, 9.121], [13.681, 12.253, 8.955], [0.016, 1.614, 8.751], [12.085, 11.4, 5.684], [7.98, 8.255, 0.372], [1.392, 11.824, 2.173], [10.806, 7.466, 12.441], [8.107, 1.122, 2.923], [4.738, 2.29, 0.807], [12.78, 3.769, 5.17], [11.265, 12.876, 0.807], [13.432, 0.503, 3.25], [5.675, 10.266, 12.467], [13.24, 3.599, 11.736], [9.492, 9.007, 6.89], [5.276, 5.954, 2.794], [12.98, 9.226, 1.153], [4.339, 5.766, 13.547], [8.43, 6.747, 4.142], [10.076, 9.834, 2.831], [11.033, 1.871, 8.646], [7.757, 0.788, 7.013], [7.974, 11.788, 5.353], [11.483, 0.134, 11.495], [6.352, 3.492, 11.028], [0.398, 8.535, 10.455], [11.008, 6.018, 1.628], [7.507, 12.214, 1.309], [1.541, 13.467, 6.402], [5.529, 4.53, 7.532], [0.579, 6.747, 6.097], [3.9, 1.661, 8.285], [13.717, 11.276, 12.696], [1.836, 7.627, 2.599], [8.337, 0.76, 13.624], [11.741, 5.519, 8.706], [2.304, 9.267, 13.511], [0.189, 0.387, 13.787], [12.001, 7.432, 5.167], [14.29, 6.298, 13.727], [6.803, 13.864, 10.876], [4.566, 13.673, 3.21], [2.821, 9.968, 8.411], [9.762, 12.686, 8.58]]}}, "structure_relaxed_by_dft": {"cubic_cell_side_angstrom": 14.369, "positions_angstrom": {"Ge": [[1.015, 3.181, 10.446], [7.418, 4.285, 9.03], [5.594, 4.54, 0.778], [13.685, 6.301, 3.997], [10.017, 10.603, 5.095], [12.652, 13.223, 13.104], [11.46, 3.801, 10.168], [5.616, 1.408, 2.822], [2.455, 14.165, 1.363], [9.238, 12.918, 14.067], [0.226, 2.6, 3.654], [8.439, 11.147, 7.604], [5.915, 6.899, 8.231], [13.721, 1.529, 0.923], [13.395, 10.192, 10.447], [3.053, 11.724, 6.714], [3.404, 8.727, 6.491], [7.517, 6.647, 2.036], [3.559, 0.854, 5.695], [7.605, 2.161, 5.135], [10.517, 1.691, 12.979], [3.05, 11.157, 0.656], [12.194, 7.473, 0.183], [6.721, 10.302, 0.319], [11.794, 11.356, 8.026], [10.475, 7.572, 3.531], [8.982, 2.756, 7.849], [1.98, 0.168, 8.76], [7.332, 11.656, 11.208], [0.743, 8.279, 0.785]], "In": [[13.828, 3.95, 7.11], [4.989, 13.678, 9.174], [13.041, 6.662, 11.122], [3.96, 7.667, 0.968], [7.084, 6.727, 11.891], [3.992, 4.573, 10.253]], "Se": [[9.227, 3.777, 5.711], [5.174, 12.758, 6.733], [5.379, 2.944, 4.66], [1.801, 2.832, 5.362], [7.969, 4.695, 0.726], [11.447, 9.388, 9.322], [2.716, 12.905, 10.255], [2.837, 10.323, 4.813], [2.669, 2.954, 12.039], [2.717, 6.517, 6.049], [3.837, 12.986, 13.907], [8.212, 6.567, 8.837], [4.965, 9.978, 1.912], [6.904, 10.351, 9.256], [5.784, 8.427, 6.433], [9.422, 11.322, 12.305], [0.927, 3.225, 1.441], [11.654, 2.628, 0.481], [9.767, 3.667, 11.832], [4.536, 7.27, 10.099], [1.692, 4.836, 8.952], [13.833, 12.035, 9.004], [0.012, 1.223, 9.488], [12.19, 11.357, 5.688], [8.003, 8.272, 0.327], [1.435, 11.95, 2.101], [11.032, 7.616, 12.533], [7.976, 1.066, 3.064], [4.792, 2.33, 0.762], [12.756, 3.906, 4.313], [11.371, 12.923, 0.742], [13.708, 0.442, 3.059], [5.771, 10.319, 12.503], [13.373, 3.879, 11.661], [9.412, 9.09, 6.852], [5.294, 5.972, 2.726], [13.106, 9.34, 1.408], [4.449, 5.852, 13.525], [8.317, 6.829, 4.197], [10.087, 9.838, 2.863], [11.095, 1.99, 8.649], [7.661, 0.893, 7.162], [8.083, 11.984, 5.373], [11.473, 0.12, 11.467], [6.357, 3.642, 11.034], [0.528, 8.358, 10.507], [10.982, 6.118, 1.722], [7.603, 12.269, 1.288], [1.469, 13.558, 6.558], [5.517, 4.611, 7.564], [0.381, 6.805, 6.264], [3.811, 1.631, 8.416], [13.395, 11.003, 12.685], [1.981, 7.614, 2.634], [8.456, 0.758, 13.712], [11.562, 5.826, 9.05], [2.327, 9.305, 13.601], [0.23, 0.165, 13.571], [11.784, 7.199, 5.395], [14.255, 6.358, 14.031], [6.911, 13.935, 10.859], [4.32, 13.874, 3.223], [2.789, 10.061, 8.389], [9.929, 12.724, 8.591]]}}, "run_times": ["melt and quench on a learned NEP in LAMMPS, and an anneal on PET-MAD-S 1.6, 6 runs (100 atoms): 1,178 to 1,705 s each on 4 vCPUs (AMD EPYC).", "r²SCAN+rVV10 relaxation in VASP, 6 runs (100 atoms): 537 to 2,840 s each on 16 vCPUs (AMD EPYC).", "r²SCAN response to a field in VASP, 4 runs (100 atoms): 1,456 to 2,818 s each on 16 vCPUs (AMD EPYC).", "r²SCAN+rVV10 force constants in VASP, 4 runs (100 atoms): 499 to 1,047 s each on 16 vCPUs (AMD EPYC).", "r²SCAN+rVV10 elastic constants in VASP, 6 runs (100 atoms): 752 to 1,361 s each on 16 vCPUs (AMD EPYC).", "HSE06 levels in VASP, 4 runs (100 atoms): 189 to 285 s each on 16 vCPUs (AMD EPYC, Intel Xeon).", "r²SCAN optical spectrum in VASP, 4 runs (100 atoms): 496 to 849 s each on 16 vCPUs (AMD EPYC)."]}